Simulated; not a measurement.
{"formula": "Cu9Zn2Ga", "space_group": "P4/mmm", "property": "optical response and colour of a metal", "method": {"name": "r²SCAN", "program": "dft", "known_error": "In our tests on 21 metals, its reflectance near 633 nm missed the measured one by 4 percentage points in the median, but by 19 to 28 in copper, TiN and AuAl₂, and in an earlier test by 38 in VN."}, "notes": ["The spectrum is that of independent particles, without local fields or spin–orbit coupling. The free electrons' damping isn't calculated, but taken as 0.1 eV. The transitions between bands are smeared by 0.1 eV, and their lifetimes, which would smooth peaks and dips, are left out.", "A reflectance is a flat surface's at normal incidence, and the colour is that of its mirror reflection in daylight. They and ε are means over polarisations. The film is free-standing and has that mean ε, and the sunlight is AM1.5G. The sphere is far smaller than the wavelength, and a value for a range is a mean over photon energy.", "r²SCAN puts the filled d bands of Cu too high, so any transitions from them begin too low, in a true metal by some tenths of an eV.", "The lowest plasmon is taken as the first energy at which ε₁ rises through zero with an ε₂ under 2, or under 5 if that zero is sharp. The strongest peak of energy loss can lie far higher. Over 8 eV ε₁ often grazes zero, so the plasmon can be many eV wide, and another zero could have counted. Its energy hasn't been tested against measurement."], "values": {"unscreened_plasma_energy_of_free_electrons_eV": 8.35, "least_unscreened_plasma_energy_over_polarisations_eV": 8.15, "polarisation_of_plasmon_and_onset": "none, as they are those of the mean ε", "lowest_plasmon_eV": 12.29, "interband_onset_eV": null, "reflectance_percent": {"450 nm": 53, "550 nm": 64, "633 nm": 85, "650 nm": 88}, "permittivity_at_633_nm": {"ε1": -13, "ε2": 4.1}, "interband_ε2": {"0.5 eV": 65, "0.75 eV": 20, "1 eV": 8.5, "1.25 eV": 4.6, "1.5 eV": 3.0, "2 eV": 3.6, "3 eV": 8.8, "5 eV": 6.2}, "plasmonic_quality_−ε1/ε2_at_633_nm": 3.1, "colour_CIELAB": {"L*": 86, "a*": 9, "b*": 13, "C*": 16}, "sunlight_absorbed_by_an_opaque_piece_percent": 18, "daylight_through_a_10_nm_film_percent": 46, "width_of_hyperbolic_range_eV": 0.0, "absorption_of_a_small_sphere_in_water_um2_per_um3": {"400 to 700 nm": 26, "700 to 1350 nm": 0.79}, "mean_interband_ε2_from_800_to_2500_nm": 15}, "structure": {"cell": {"a": 3.645, "c": 10.83}, "sites": [["Cu", "1a", 0, 0, 0], ["Cu", "2e", 0, 0.5, 0.5], ["Cu", "2g", 0, 0, 0.334], ["Cu", "4i", 0, 0.5, 0.1676], ["Zn", "2h", 0.5, 0.5, 0.3345], ["Ga", "1c", 0.5, 0.5, 0]], "relaxed_in": "r²SCAN", "starting_structure": "a calculated one from the Alexandria database"}, "ground_state": {"method": "r²SCAN", "program": "dft", "energy_above_hull_meV_per_atom": 5, "magnetic_order": "none"}, "notes_on_the_results": {"notes": ["The free electrons' plasma energy is 8.35 eV (8.4 across c and 8.2 along c). With the transitions between bands, the lowest plasmon lies at 12.29 eV, where the mean ε₁ rises through zero and ε₂, with the free electrons' part, is 1.6.", "Up to 8 eV, the mean ε₂ of the transitions between bands has a local peak of 8.8 at 3.0 eV. It is already over 1 at 0.3 eV, the lowest energy that is looked at, so no onset is given. A clear window, in which it stays under 1 just above the plasmon, is looked for only where the plasmon lies under 5 eV.", "The absorption of a small sphere of it in water has no strong, clear peak between 0.5 and 5 eV, but rises to 83 μm² per μm³ by 5 eV. The sphere's plasmon needs ε₁ near −3.5 and a small ε₂."]}, "run_times": {"this_property": ["r²SCAN single point with independent-particle optics (12 atoms, 392 k-points, 155 bands, k·p interpolation between the k-points): 2.5 min on 4 vCPUs (AMD EPYC)."]}}